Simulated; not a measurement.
{"formula": "AgZn2GaSe4", "space_group": "I-42m", "property": "point defect", "of": {"defect": "Mn on Zn's site"}, "method": {"name": "HSE06 supercell at one k-point, with the atoms held where r²SCAN left them after a search in PBEsol, and corrected for its size", "program": "VASP 6.6.1, with our DFT code for the band gap and the permittivities, and pydefect 0.10.1 for the correction", "known_error": "Twelve levels of V to Ni in five semiconductors, none an oxide or halide, lay 0.2 eV too near the valence band on average and up to 0.75."}, "notes": ["Charges from +3 to −1 were calculated, in a supercell of 48 atoms whose images lie 10.8 Å apart. There, at one mean-value k-point, away from Γ, VASP relaxed 26 defect structures with PBEsol, and then, with r²SCAN, the best at each charge that the defect held. A relaxation stops, often at its first step in the second functional, once it is predicted to gain under 4 meV more in the first or 8 meV in the second, and that gain is counted. One that runs out of steps may have up to 50 meV left. The size correction (after Kumagai and Oba) uses a static permittivity of 10.0 to 10.1 by axis.", "Where Mn has a partly filled d or f shell, its levels are less sure, since its structures and spins come from semilocal functionals, and a hybrid too can misplace such a shell.", "Only the nearest neighbours are listed, so longer bonds may be left out.", "The remaining notes are on the crystal's structure and ground state.", "r²SCAN puts Cu's and Ag's filled d levels too high, so such a compound's gap is typically 0.6 to 1.1 eV too narrow, and can close."], "caution": "The crystal's structure or ground state is in some doubt; see the notes after the results.", "values": {"host_band_gap_eV": 1.84, "stable_charges": [0], "transition_levels": []}, "structure": {"cell": {"a": 5.823, "c": 11.212}, "sites": [["Ag", "2a", 0, 0, 0], ["Zn", "4d", 0, 0.5, 0.25], ["Ga", "2b", 0, 0, 0.5], ["Se", "8i", 0.2346, 0.2346, 0.3707]], "relaxed_in": "r²SCAN", "starting_structure": "a calculated one from the Materials Project"}, "ground_state": {"method": "r²SCAN", "program": "our DFT code", "energy_above_hull_meV_per_atom": 9, "magnetic_order": "none"}, "notes_on_the_results": {"notes": ["VASP then ran HSE06 on three of the defect's structures and on the perfect cell, with the atoms held. Those are the states that were stable in r²SCAN or might become so, with any other spin that lay lowest in PBEsol but that neither of the two could hold, and the hybrid hasn't tested any other charge. The valence-band top is the perfect cell's highest level, moved by r²SCAN's step from its k-point to the true top, and the gap of 1.8 eV is HSE06's by our DFT code.", "The defect is neutral at every Fermi level, with no level found in the gap. No positive state was found to be stable in the gap (though the crossing (+1/0) lies only 0.09 eV inside the valence band). No negative state was found to be stable in the gap.", "Counting from the valence-band top, the study from r²SCAN's energies, in the same gap, has no level in the gap.", "At a charge of 0, with five unpaired electrons and 97% of the atoms' spin on one Mn, it has 4 Se at 2.53 Å, where Zn had 4 Se at 2.47 Å.", "In HSE06 some of the charge is in a band at a charge of +3, so that state is left out.", "The remaining notes are on the crystal's structure and ground state.", "Learned potentials relaxed some other structures of this formula and put them higher, and DFT didn't calculate them, so one may still be lower."]}, "run_times": {"this_property": ["Our DFT code, r²SCAN single point (8 atoms, 75 k-points): 5 s on 4 vCPUs (Intel Xeon 6975P-C).", "Our DFT code, HSE06 single point (8 atoms, 75 k-points): 35 s on 16 vCPUs (AMD EPYC).", "Our DFT code, r²SCAN single point with band energies (8 atoms, 5×5×5 k-mesh, bands at 4 k-points): 9 s on 4 vCPUs (AMD EPYC).", "Our DFT code, r²SCAN DFPT Γ-point phonons, permittivity and Born charges with their ground state (8 atoms, 147 k-points, 8×8×8 k-mesh for the density and further k-points of its own for the field's response): 74 s on 16 vCPUs (AMD EPYC).", "pydefect, finite-size charge corrections, 29 runs: 2 to 3 s each on 4 vCPUs, summing to 62 s.", "Its runs, timed or not, include those on the perfect crystal, and the semilocal search for the defect's structures."]}}